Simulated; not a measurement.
{"formula": "TlCaF5", "space_group": "C2/c", "property": "effective masses", "method": {"name": "r²SCAN without spin–orbit coupling or phonons, as the bare bands' conductivity masses, averaged over each edge's carriers at 300 K", "program": "The DFT code and BoltzTraP2 26.3.1", "known_error": "We have no test on bands as narrow as its holes', whose masses depend strongly on the functional, and whose real carriers often hop as small polarons, while in our tests the electrons' masses of 12 semiconductors were 8% off HSE06's."}, "notes": ["A carrier's mass is the harmonic mean over directions.", "The distance to the next band is the least at one k-point, among the states within 0.1 eV of the edge.", "Spin–orbit coupling on its heavy atoms can change the masses markedly.", "The remaining notes are on the crystal's structure and ground state.", "The gap of a halide in r²SCAN is typically 25 to 35% too narrow, by our tests."], "structure": {"cell": {"a": 9.251, "b": 7.006, "c": 7.896, "beta": 112.83}, "sites": [["Tl", "4e", 0, 0.4588, 0.25], ["Ca", "4a", 0, 0, 0], ["F", "4e", 0, 0.1397, 0.25], ["F", "8f", 0.0169, 0.3188, 0.9567], ["F", "8f", 0.2429, 0.4515, 0.3538]], "relaxed_in": "r²SCAN", "starting_structure": "a calculated one from the Alexandria database"}, "values": {"electron_mass_mₑ": 0.8, "electron_masses_by_direction_mₑ": {"at 10° from the normal to the bc plane": 0.72, "at 10° from c": 0.73, "along b": 0.99}, "electron_density_of_states_mass_mₑ": 0.78, "effective_density_of_conduction_states_at_300_K_per_cm3": 1.7e+19, "conduction_bottom_at": "Γ", "distance_to_the_next_conduction_band_eV": 1.39, "hole_mass_mₑ": 3.4, "hole_masses_by_direction_mₑ": {"normal to the bc plane": 1.5, "along b": 7.5, "along c": 14}, "hole_density_of_states_mass_mₑ": 5.3, "effective_density_of_valence_states_at_300_K_per_cm3": 3.1e+20, "valence_top_at": "Γ", "distance_to_the_next_valence_band_eV": 0.03}, "ground_state": {"method": "r²SCAN", "program": "dft", "energy_above_hull_meV_per_atom": 63, "magnetic_order": "none"}, "notes_on_the_results": {"notes": ["The interpolation failed our checks on a uniform k-mesh of 245 points, so these masses are from one of 600, with any finer points near the band edges.", "The remaining notes are on the crystal's structure and ground state.", "Another structure of this formula, one built by analogy in space group P2_1/c, lies 7 meV per atom below the crystal."]}, "run_times": {"this_property": ["r²SCAN single point with band energies, 11 runs (14 atoms, 45 k-points): from 6 s (bands at 72 k-points) to 26 s (bands at 789 k-points) on 16 vCPUs, summing to 3.2 min.", "BoltzTraP2, band interpolation and Boltzmann transport (14 atoms, 9 bands, 600 irreducible k-points): 9 s on 4 vCPUs (AMD EPYC).", "BoltzTraP2, band interpolation and Boltzmann transport (14 atoms, 9 bands, 1,803 irreducible k-points): 3.4 min on 32 vCPUs (AMD EPYC).", "Together these used 2.7 vCPU-hours."]}}